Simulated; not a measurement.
{"step": "CH3C(O)2N* → CH3C(O)N* + O*", "face": "Cu(111)", "about": "Part of a network of reactions for the thermal atomic layer deposition of Cu on itself. The slab was cut from the crystal at rev-vdW-DF2's lattice (a = 3.608 Å), and is 6.2 Å thick, with its lowest 50% of atoms held. In rev-vdW-DF2's tests of this slab with Cl, CO and an adatom, a finer k-mesh than the energies' moved an energy of adsorption by up to 0.02 eV (1.4%), a wider cell (where the site was the same) by 0.03 eV (2.2%), and more held layers by 0.04 eV (3.0%), where the percentages are of those energies' mean size.", "method": "Plane-wave PAW DFT in our DFT code. rev-vdW-DF2 made the structures and vibrations, from starts that learned potentials proposed, and r²SCAN+rVV10, optB88-vdW and RPBE are single points on those structures. optB88-vdW is close kin to rev-vdW-DF2, so their agreement shows little, and RPBE has no dispersion, so it binds large fragments too weakly. A star marks what is adsorbed. Each fragment is alone in its cell on a clean face, where a film that grows is crowded and rough. Energies are electronic, with no zero-point energy unless they say so. The slab is Cu64, with its lowest 32 atoms held, in a cell of 0.90 nm² by 25 Å, with a dipole correction. Its k-mesh is 2×2 shifted for structures and 4×4 shifted for energies, which are extrapolated from a Gaussian smearing of 0.2 eV. Each energy had a search for lower electronic states. rev-vdW-DF2's also tested for a magnet, and the other methods have spin only where it found one. Wavenumbers are with the slab held still, so by the reduced mass the stretch of a bond to one of its atoms is too low, by up to about half where that atom is much the lighter. Reactants and products are each at their lowest found, and apart, from runs that aren't among those timed here. Atoms count as bonded within 1.22 times the sum of their covalent radii plus 0.1 Å, and hollows of different stacking aren't told apart.", "search": "The learned potential PET-MAD began 18 scans and 40 guesses with the bonds half made, and refined the lowest, which it also tried at 24 other places. Another learned potential climbed from 32 copies of the lowest tops. DFT tried 3 of the lowest paths, and a lower one may exist. Moves between sites and conformers are taken to be faster than the step. One calculator jumped between all these structures, which is the likely cause of any warning on its trajectory's energy.", "known_errors": ["Against 15 barriers of small molecules on Ru, Rh, Ir and NiAl, derived from measurements (three are those of functionals that match molecular beams, one of them RPBE), the mean absolute error was 0.41 eV (46% of the mean size) in rev-vdW-DF2, 0.50 (55%) in r²SCAN+rVV10, 0.35 (39%) in optB88-vdW and 0.16 (18%) in RPBE. On average rev-vdW-DF2 put the 7 from the gas 0.56 eV (77%) too low, the 5 splittings on the surface 0.29 eV (31%) too low and the 3 recombinations 0.28 eV (22%) too high. In rev-vdW-DF2, 29 differences between them of over 0.2 eV (0.87 on average) were 58% off, and 86% had the right sign. So rev-vdW-DF2 missed our pass mark (0.2 eV and 25%, with differences under 50% off and 85% right in sign). RPBE met it. Trends between faces are barely tested. No measured case had a halogen, a precursor or a large ligand, or was on Mo or a silicide.", "A random 162 steps were searched again on PET-MAD alone, about three times as hard and from another seed. In rev-vdW-DF2 its top was over 0.1 eV lower (about 14% of a typical barrier) in 24, and that much higher in 11. Only 10 of the lower ones were converged saddles that lead to the products, and those were at most 0.5 eV lower.", "As a test of the program alone, VASP made r²SCAN+rVV10 single points on the same structures for 1099 steps of smaller fragments without spin. Its barriers differed from our DFT code's by a mean 0.004 eV (0.6% of their mean size), and by at most 0.03."], "outcome": "The top is a saddle that was converged on DFT's forces, with a negative curvature along its mode. DFT relaxations from its two sides gave the structures before and after it. Those could stop at 0.05 eV/Å, so either may be a shelf and no true minimum.", "top_above_the_reactants_eV": {"rev-vdW-DF2": 0.09, "r²SCAN+rVV10": 0.08, "optB88-vdW": 0.08, "RPBE": 0.1, "range": "0.02 eV, of values near zero (0.01 eV without RPBE)"}, "reaction_energy_eV": {"rev-vdW-DF2": -1.3, "r²SCAN+rVV10": -1.36, "optB88-vdW": -1.33, "RPBE": -1.49, "range": "0.19 eV, 14% of their mean size (0.06 eV without RPBE)", "signs": "agree"}, "rates": {"about": "By transition-state theory, at kT/h over the highest in free energy of the top and the two sides, with no tunnelling, diffusion or count of equivalent paths. Where two fragments meet, a constant is per site, and is to be multiplied by both coverages. The adsorbate's atoms vibrate harmonically on a rigid slab, with imaginary modes and those under 50 cm⁻¹ raised to that, which understates the entropy of what is loosely bound.", "°C": [200, 300, 400], "forward": {"rev-vdW-DF2_zero_point_change_to_the_top_eV": -0.03, "rev-vdW-DF2_prefactor_over_the_top_at_300_°C_per_s": "8.2e+12", "log10_rate_constant_per_s": {"rev-vdW-DF2": [12.2, 12.4, 12.5], "r²SCAN+rVV10": [12.2, 12.4, 12.5], "optB88-vdW": [12.3, 12.4, 12.5], "RPBE": [12.1, 12.3, 12.4], "range": [0.2, 0.1, 0.1], "range_without_RPBE": [0.1, 0.0, 0.0]}}, "backward": {"rev-vdW-DF2_zero_point_change_to_the_top_eV": -0.04, "rev-vdW-DF2_prefactor_over_the_top_at_300_°C_per_s": "6.1e+11", "log10_rate_constant_per_s": {"rev-vdW-DF2": [-2.5, 0.0, 1.7], "r²SCAN+rVV10": [-3.2, -0.6, 1.2], "optB88-vdW": [-2.8, -0.3, 1.5], "RPBE": [-4.8, -1.9, 0.2], "range": [2.3, 1.9, 1.5], "range_without_RPBE": [0.7, 0.6, 0.5]}}}, "in_rev-vdW-DF2": {"apart": {"CH3C(O)2N*": "C to 1 Cu; N to 3 Cu; O to 2 Cu (×2)", "CH3C(O)N*": "N to 3 Cu; O to 1 Cu", "O*": "O to 3 Cu"}, "along_the_path": {"before": {"eV_against_the_top_on_the_structures_mesh": -0.08, "parting_C5–O8_Å": 1.46, "bonded": "C to 1 Cu; N to 3 Cu; O to 2 Cu (×2)"}, "top": {"eV_against_the_top_on_the_structures_mesh": 0.0, "parting_C5–O8_Å": 1.72, "bonded": "C to 1 Cu; N to 3 Cu; O to 2 Cu; O to 3 Cu"}, "after": {"eV_against_the_top_on_the_structures_mesh": -1.12, "parting_C5–O8_Å": 3.1, "bonded": "N to 3 Cu; O to 1 Cu; O to 3 Cu"}}, "at_the_top": {"bonds_to_the_slab_Å": {"C5–Cu(s)": [2.25], "N6–Cu(s)": [1.9, 1.94, 2.02], "O7–Cu(s)": [2.11, 2.14], "O8–Cu(s)": [1.95, 2.0, 2.14]}, "own_bonds_Å": {"C1–H2": 1.1, "C1–H3": 1.1, "C1–H4": 1.1, "C1–C5": 1.51, "C5–N6": 1.43, "C5–O7": 1.37, "C5–O8": 1.72}, "bader_charge_e": -1.84, "bader_charges_e": {"C1": 0.06, "H2": 0.02, "H3": 0.02, "H4": 0.03, "C5": 1.08, "N6": -1.05, "O7": -1.07, "O8": -0.93}, "work_function_eV": {"clean": 5.02, "with_it": 4.96}, "d_band_centre_of_the_bonded_atoms_when_clean_eV": -2.44, "largest_move_of_a_slab_atom_Å": 0.34, "wavenumbers_cm-1": "337i 136 152 201 215 217 292 302 413 431 545 555 629 834 873 1005 1068 1165 1341 1417 1423 2961 3036 3061", "structure_Å": "C1 0.00 0.00 3.38; H2 0.01 -1.08 3.54; H3 -0.88 0.44 3.88; H4 0.91 0.45 3.79; C5 -0.09 0.31 1.90; N6 -1.12 -0.36 1.17; O7 0.05 1.64 1.60; O8 1.34 -0.43 1.28; Cu(s) 0.10 0.21 -0.34; Cu(s) -1.22 -2.02 0.19; Cu(s) -2.55 0.28 0.11; Cu(s) -1.22 2.46 0.12; Cu(s) 1.36 2.46 0.13; Cu(s) 1.37 -2.05 0.12; Cu(s) 2.69 0.28 0.08"}}, "run_times": ["a search for a fragment's poses with the learned potential PET-MAD (72 atoms): 821 s on 16 vCPUs (Intel Xeon).", "a search for a step's saddles with the learned potential PET-MAD (72 atoms): 1,008 s on 16 vCPUs (AMD EPYC).", "rev-vdW-DF2 search for a saddle and its ends in our DFT code, with the learned potential PET-MAD choosing the steps (72 atoms): 789 s on 16 vCPUs (AMD EPYC).", "rev-vdW-DF2 relaxation of a slab in our DFT code (64 atoms): 33 s on 16 vCPUs (AMD EPYC).", "rev-vdW-DF2 single point on a slab in our DFT code, with a search for lower electronic states, 3 runs (64 to 72 atoms): 22 to 651 s each on 16 vCPUs (AMD EPYC, Intel Xeon).", "r²SCAN+rVV10 single point on a slab in our DFT code, with a search for lower electronic states, 2 runs (64 to 72 atoms): 210 to 332 s each on 16 vCPUs (AMD EPYC, Intel Xeon).", "optB88-vdW single point on a slab in our DFT code, with a search for lower electronic states, 2 runs (64 to 72 atoms): 73 to 138 s each on 16 vCPUs (Intel Xeon).", "RPBE single point on a slab in our DFT code, with a search for lower electronic states, 2 runs (64 to 72 atoms): 50 to 62 s each on 16 vCPUs (AMD EPYC).", "searches for saddles and their ends with a learned potential, and not DFT (72 atoms): 19 s on one shared H100.", "rev-vdW-DF2 force constants of an adsorbate by finite differences in our DFT code, 2 runs (72 atoms): 324 to 463 s each on 16 vCPUs (AMD EPYC)."]}